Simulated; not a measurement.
{"formula": "RaSiO3", "space_group": "P2_12_12_1", "property": "relaxed structure and formation energy", "method": {"name": "r²SCAN", "program": "dft", "known_error": "On oxides and halides in our tests, it missed measured formation enthalpies by 0.07 eV per atom and volumes by 1% on average."}, "notes": ["DFT took every step of the relaxation. No distortion of lower symmetry was looked for, except any that an order of spins or orbitals brings, so the crystal may be unstable against one.", "The values with spin–orbit coupling rest on a further run, with no atom moved. All the others leave it out.", "The hull is built from a list of measured and predicted phases of these elements, in the same method. Most of those were relaxed by a learned potential and then loosely by DFT, which in a few left the potential's cell as it was.", "A label such as O1 counts that element's sites, in the structure's order.", "The formation energy is relative to bcc Ra, diamond Si and O₂ molecules.", "Nearly all the compounds of Ra from which the hull is built are copies of like elements' compounds, so a missing competing phase is likelier than usual.", "Radium has no stable isotope, so this crystal is radioactive.", "The gap in r²SCAN is typically 20 to 30% too narrow, by our tests."], "caution": "Some of these results are doubtful; see the notes after them.", "structure": {"cell": {"a": 4.68, "b": 5.761, "c": 12.656}, "sites": [["Ra", "4a", 0.2319, 0.1923, 0.1443], ["Si", "4a", 0.1791, 0.7933, 0.9271], ["O", "4a", 0.1664, 0.276, 0.5413], ["O", "4a", 0.2415, 0.6039, 0.8374], ["O", "4a", 0.2428, 0.059, 0.8979]], "relaxed_in": "r²SCAN", "before_relaxation": {"source": "a guess, made by putting other elements into another crystal's structure, with its cell estimated from like compounds, by learned potentials and a fit to DFT's volumes", "space_group": "P2_12_12_1", "cell": {"a": 4.718, "b": 5.794, "c": 12.874}, "sites": [["Ra", "4a", 0.2338, 0.2008, 0.1488], ["Si", "4a", 0.1812, 0.7852, 0.9264], ["O", "4a", 0.1609, 0.2771, 0.5392], ["O", "4a", 0.2374, 0.5891, 0.8398], ["O", "4a", 0.2491, 0.0457, 0.8912]]}}, "values": {"formation_energy_eV_per_atom": -3.17, "energy_above_hull_meV_per_atom": 0, "cohesive_energy_eV_per_atom": 6.1, "band_gap_eV": 4.78, "gap_is_direct": false, "least_direct_gap_eV": 4.89, "density_g_per_cm3": 5.88, "volume_Å3_per_atom": 17.06, "magnetic_order": "none", "formation_energy_with_spin_orbit_eV_per_atom": -3.169, "band_gap_with_spin_orbit_eV": 4.75, "least_direct_gap_with_spin_orbit_eV": 4.89, "dimensions_of_bonding": 3, "is_polar": false, "nearest_neighbours_Å": {"Si–O": 1.6, "Ra–O": 2.71}, "neighbours": {"Ra": "9 O at 2.71 to 3.52 Å [1 more O at 3.84 Å]", "Si": "4 O (2 at 1.60, 1 at 1.66 and 1 at 1.67 Å) [SiO₄ tetrahedron, angles 101 to 117°]", "O1": "2 Si at 1.66 and 1.67 Å (130° apart) and 2 Ra at 3.03 and 3.36 Å", "O2": "1 Si at 1.60 Å and 3 Ra (1 at 2.71, 1 at 2.87 and 1 at 2.94 Å)", "O3": "1 Si at 1.60 Å and 4 Ra (2 at 2.75 to 2.84 and 2 at 3.21 to 3.52 Å)"}, "shortest_distances_of_other_pairs_Å": {"Si–Si": 3.02, "Ra–Si": 3.59}, "lowest_mixture_of_other_formulas": [{"formula": "Ra2Si3O8", "space_group": "P2_1/c", "share_of_atoms": 0.65, "formation_energy_eV_per_atom": -3.159, "structure_is_by_analogy": true}, {"formula": "Ra2SiO4", "space_group": "Pnma", "share_of_atoms": 0.35, "formation_energy_eV_per_atom": -3.162, "structure_is_by_analogy": true}], "energy_above_that_mixture_meV_per_atom": -10}, "notes_on_the_results": {"notes": ["Through its 9 O, Ra shares edges with 8 Ra and 4 Si, and corners with 4 Ra and 3 Si. Through its 4 O, Si shares edges with 4 Ra, and corners with 3 Ra and 2 Si (Si–O–Si 130°).", "Started from a learned potential's guess instead, DFT relaxes the crystal into another form, which isn't clearly lower.", "Another structure of this formula, one built by analogy with a form of BaSiO₃, in space group C2/c, lies 1 meV per atom below the crystal, which counts as a tie, and its volume is about 7% larger.", "The relaxed crystal is itself among the listed phases, one built by analogy with a form of BaSiO₃.", "No moments survive from a start with parallel spins.", "The band gap is indirect, from a point near k = (0.43, 0, 0) to Γ. The least direct gap lies at Γ. Here k is in the reciprocal axes of the conventional cell."]}, "run_times": {"relaxation_and_ground_state": ["The learned potential PET-MAD, first guess at the structure, which DFT may not use (20 atoms): 13 s on 4 vCPUs (Intel Xeon).", "r²SCAN single point, 5 runs (20 atoms): from 26 s (24 k-points) to 1.9 min (24 k-points, spin-polarised) on 4 vCPUs (Intel Xeon), summing to 6.9 min.", "r²SCAN relaxation, 3 runs (20 atoms): from 2.8 min (18 k-points, 8 steps) to 4.0 min (24 k-points, 8 steps) on 4 vCPUs (Intel Xeon), summing to 9.9 min.", "r²SCAN single point with band energies (20 atoms, 24 k-points, bands at 71 k-points): 30 s on 16 vCPUs (Intel Xeon).", "r²SCAN single point with band energies (20 atoms, 24 k-points, bands at 12 k-points): 58 s on 4 vCPUs (Intel Xeon).", "r²SCAN+SOC single point with band energies (20 atoms, 24 k-points, bands at 14 k-points): 98 s on 16 vCPUs (Intel Xeon).", "Together these used 1.8 vCPU-hours."]}}